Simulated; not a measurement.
{"formula": "SrCuTeF", "space_group": "P4/nmm", "property": "point defect", "of": {"defect": "Sr on Cu's site"}, "method": {"name": "HSE06 supercell at one k-point, with the atoms held where r²SCAN left them after a search in PBEsol, and corrected for its size", "program": "VASP 6.6.1, with our DFT code for the band gap and the permittivities, and pydefect 0.10.1 for the correction", "known_error": "This sort of defect wasn't checked systematically, but donors' levels deeper than 0.1 eV were 0.3 eV from measured ones on average, and anion vacancies' 0.5 eV."}, "notes": ["Charges from +1 to −3 were calculated, in a supercell of 48 atoms whose images lie 9.5 Å apart. There, at one mean-value k-point, away from Γ, VASP relaxed 21 defect structures with PBEsol, and then, with r²SCAN, the best at each charge that the defect held. A relaxation stops, often at its first step in the second functional, once it is predicted to gain under 4 meV more in the first or 8 meV in the second, and that gain is counted. One that runs out of steps may have up to 50 meV left. The size correction (after Kumagai and Oba) uses a static permittivity of 12.1 to 13.1 by axis.", "This Sr has its usual valence at a charge of +1, so at −1 and −3 the last electrons may be trapped on the host's atoms beside it. Only the nearest neighbours are listed, so longer bonds may be left out.", "The remaining notes are on the crystal's structure and ground state.", "r²SCAN puts Cu's and Ag's filled d levels too high, so such a compound's gap is typically 0.6 to 1.1 eV too narrow, and can close.", "With spin–orbit coupling a gap in r²SCAN is usually too narrow, so it needn't be nearer the real one than the gap without."], "caution": "Some of these results are doubtful; see the notes after them.", "structure": {"origin_choice": 2, "cell": {"a": 4.24, "c": 9.206}, "sites": [["Sr", "2c", 0.25, 0.25, 0.3542], ["Cu", "2a", 0.75, 0.25, 0], ["Te", "2c", 0.25, 0.25, 0.8262], ["F", "2b", 0.75, 0.25, 0.5]], "relaxed_in": "r²SCAN", "starting_structure": "a calculated one from the Materials Project"}, "values": {"host_band_gap_eV": 2.54, "stable_charges": null, "transition_levels": [{"charges": "+1/-1", "above_valence_band_eV": null, "below_conduction_band_eV": null}, {"charges": "-1/-3", "above_valence_band_eV": null, "below_conduction_band_eV": null}]}, "ground_state": {"method": "r²SCAN", "program": "our DFT code", "energy_above_hull_meV_per_atom": 11, "magnetic_order": "none"}, "notes_on_the_results": {"notes": ["VASP then ran HSE06 on four of the defect's structures and on the perfect cell, with the atoms held. Those are the states that were stable in r²SCAN or might become so, and the hybrid hasn't tested any other charge. The valence-band top is the perfect cell's highest level, moved by r²SCAN's step from its k-point to the true top, and the gap of 2.5 eV is HSE06's by our DFT code. These values leave out spin–orbit coupling, which narrows the ground state's gap by 0.15 eV.", "As the Fermi level rises through the gap, the defect's charge seems to go from +1 to −1, then −3. (+1/−1) isn't settled: at a charge of 0, the search for a trapped electron found only one that has at most a quarter of its orbital on any one atom, and whose depth this method can't give. Such a carrier can still be a small polaron that one atom shares with its neighbours. By r²SCAN or r²SCAN+rVV10, with the self-interaction taken out, most that we examined had over two thirds of their orbital on seven atoms. Whatever that state's energy, the charges +1 and −1 cross 1.89 eV above the valence-band top and 0.66 eV below the conduction-band bottom, so the donor level is at least that deep. The charge of −1 may not be stable at all, since the state at a charge of 0 may lie lower. (−1/−3) isn't settled, and came out 2.51 eV above the valence-band top and 0.04 eV below the conduction-band bottom. It takes more than one electron at once, but there the charge −2 lies 0.02 eV higher, so near that a negative U isn't shown.", "Counting from the valence-band top, the study from r²SCAN's energies, in the same gap, has (+1/−1) unsettled at 1.86 eV; (−1/−2) at 2.36 eV; (−2/−3) at 2.42 eV. Not all of that study's levels are settled.", "At a charge of +1, it has 4 Te at 2.89 to 3.07 Å and 4 Cu at 3.34 to 3.49 Å, where Cu had 4 Te at 2.66 Å and 4 Cu at 3.00 Å, and lies 0.5 Å off the site, and 2 Cu atoms have moved 0.9 Å away from the defect's site. At a charge of −1, it has 5 Cu at 2.87 to 3.34 Å, 4 Te at 2.98 to 3.03 Å and 3 Sr at 3.84 to 3.93 Å, where Cu had 4 Te at 2.66 Å, 4 Cu at 3.00 Å and 3 Sr at 3.89 Å, and lies 0.3 Å off the site, and one Cu atom has moved 1.2 Å towards the defect's site. At a charge of −3, it has 6 Cu at 2.91 to 3.36 Å, 4 Te at 3.02 to 3.10 Å and 2 Sr at 3.80 to 3.91 Å, where Cu had 4 Te at 2.66 Å, 4 Cu at 3.00 Å and 2 Sr at 3.89 Å, and 2 Cu atoms have moved 1.3 Å towards the defect's site.", "That near the conduction-band bottom, and at so high a charge, (−1/−3) may not lie in the gap at all, given the error of the correction for the cell's size.", "HSE06 often makes so wide a gap too narrow, by a few tenths of an eV or, in the widest, by over 2 eV, so levels may lie further from one edge or both than is given, and one just inside the true gap may be missed."]}, "run_times": {"this_property": ["Our DFT code, r²SCAN single point (8 atoms, 64 k-points): 6 s on 4 vCPUs (AMD EPYC).", "Our DFT code, HSE06 single point (8 atoms, 64 k-points): 17 s on 16 vCPUs (AMD EPYC).", "Our DFT code, r²SCAN single point with band energies (8 atoms, 128 k-points, bands at 4 k-points): 9 s on 4 vCPUs (AMD EPYC).", "Our DFT code, r²SCAN DFPT Γ-point phonons, permittivity and Born charges with their ground state (8 atoms, 100 k-points, further k-points of its own for the field's response): 28 s on 16 vCPUs (AMD EPYC).", "pydefect, finite-size charge corrections, 35 runs: 2 to 5 s each on 4 vCPUs (AMD EPYC), summing to 1.7 min.", "Its runs, timed or not, include those on the perfect crystal, and the semilocal search for the defect's structures."]}}